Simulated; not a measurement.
{"formula": "Mo2Cu3Ga8", "space_group": "I-43d", "property": "surface energy and work function", "of": {"face": "(1 0 0)", "terminations": ["4 Cu, with Mo2Cu at 0.24 Å beneath it as cut", "Mo2Cu, with 4 Ga at 1.04 Å beneath it as cut"]}, "method": {"name": "r²SCAN on a slab", "program": "dft", "known_error": "In our r²SCAN tests, work functions were 0.2 eV too low on average and up to 0.7 (37 faces of 16 crystals), and five elements' mean surface energies within 21% of measurement; compounds' are untested."}, "notes": ["The surface stress is rough: in our test on one face of a metal, it went from 0.8 to 1.9 N/m with the mesh and the thickness.", "The cut breaks 16.9 Cu–Ga (2.55 to 2.67 Å), 11.3 Ga–Ga (2.71 to 3.25 Å), 11.3 Mo–Ga (2.59 to 2.60 Å) and 2.8 Mo–Cu (2.74 Å) bonds per nm², for the two new faces together.", "The slab's two sides differ, so its energy and stress are their means, and any pair of numbers is in the order of the terminations.", "The slab is bare and stoichiometric. A learned potential (PET-OMat) chose its cut and starting positions, from which r²SCAN relaxed it, with its middle held. A reconstruction may have been missed, and no other thickness was tried."], "values": {"mean_surface_energy_J_per_m2": 1.69, "work_function_eV": [4.01, 3.79], "mean_tensile_surface_stress_averaged_over_directions_N_per_m": 0.5, "outer_atoms_move_out_from_slab_middle_A": [{"Cu": {"least": -0.47, "greatest": -0.28}}, {"Mo": -0.13, "Cu": -0.19}]}, "structure": {"cell": {"a": 11.901}, "sites": [["Mo", "16c", 0.0208, 0.0208, 0.0208], ["Cu", "24d", 0.0196, 0, 0.25], ["Ga", "16c", 0.145, 0.145, 0.145], ["Ga", "48e", 0.1098, 0.378, 0.8778]], "relaxed_in": "r²SCAN", "starting_structure": "a calculated one from the Materials Project", "slab": {"atoms": 104, "thickness_A": 11.9, "surface_cell": {"a": 11.9, "b": 11.9, "gamma": 90.0}}}, "ground_state": {"method": "r²SCAN", "program": "dft", "energy_above_hull_meV_per_atom": 0, "magnetic_order": "none"}, "notes_on_the_results": {"notes": ["Relaxing forms new Cu–Cu bonds of 2.56 Å.", "Another cut of this face gives 1.61 J/m²."]}, "run_times": {"this_property": ["The learned potential PET-OMat, first guess at the structure, which DFT may not use (52 atoms): 11 s on 4 vCPUs (AMD EPYC).", "The learned potential PET-OMat, screening and relaxations of candidate slabs, 2 runs (at most 112 atoms): 93 s (1 face) and 3.1 min (2 faces) on 16 vCPUs.", "r²SCAN relaxation in a fixed cell, 4 runs (104 atoms, 16 k-points, cell with vacuum): from 9.2 min (7 steps) to 24 min (14 steps) on 16 vCPUs (Intel Xeon), summing to 63 min.", "r²SCAN single point, 6 runs: from 4.7 min (104 atoms, 25 k-points, cell with vacuum) to 14 min (104 atoms, 36 k-points, cell with vacuum) on 16 vCPUs (Intel Xeon), summing to 51 min.", "Together these used 32 vCPU-hours.", "These runs were for 4 cuts of its faces together."]}}